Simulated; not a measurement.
{"series": "Al(C2H5)2* + RuF5* → Al(C2H5)2F* + RuF4*, on the clean faces of conductors", "what_changes": "the face", "about": "These values are gathered from the members' own records, and the series may have further members that aren't given here. A pair of members is compared in the methods that have both. The methods disagree on it if two put it in opposite orders, each by more than any stated margin, and it's otherwise too close to tell if one is within that margin. Signs are counted likewise. A percentage is null where the mean size is within the margin. Agreement between methods doesn't show that they're right.", "quantities": [{"quantity": "the reaction's energy, in eV", "methods_and_checks": ["Plane-wave PAW DFT. rev-vdW-DF2 made the structures and vibrations, from starts that learned potentials proposed, and r²SCAN+rVV10, optB88-vdW and RPBE are single points on those structures. optB88-vdW is close kin to rev-vdW-DF2, so their agreement shows little, and RPBE has no dispersion, so it binds large fragments too weakly. A star marks what is adsorbed. Each fragment is alone in its cell on a clean face, where a film that grows is crowded and rough. Energies are electronic, with no zero-point energy unless they say so. Against 9 binding energies of H, O and small molecules on Ru, Rh and Ir, derived from measurements, the mean absolute error was 0.33 eV (29% of the mean size) in rev-vdW-DF2, 0.49 (43%) in r²SCAN+rVV10, 0.33 (29%) in optB88-vdW and 0.29 (25%) in RPBE. In rev-vdW-DF2, all of them were too strong. RPBE's error is mostly that of NH₃ and two alkanes, which it binds too weakly or not at all. In rev-vdW-DF2, 7 differences between them of over 0.2 eV (0.61 on average) were 25% off, and 100% had the right sign. So rev-vdW-DF2 missed our pass mark (0.2 eV and 25%, with differences under 50% off and 85% right in sign). Trends between faces are barely tested. No measured case had a halogen, a precursor or a large ligand, or was on Mo or a compound. In all 26 whole reactions that were checked against tabulated enthalpies (of metal halides, carbonyls and RuO₄), all four methods put the way from the gaseous precursor to the film too far uphill, by a mean 1.6 to 1.9 eV a molecule (47% to 57% of the mean size). Their spread doesn't show this error, and how it's shared among the steps is unknown."], "members": [{"member": "RuAl(100)", "rev-vdW-DF2": -2.62, "r²SCAN+rVV10": -2.8, "optB88-vdW": -2.67, "RPBE": -2.44}, {"member": "RuAl(110)", "note": "RuF4* has a moment, but r²SCAN+rVV10 would make the whole slab a magnet. So that method ran without spin, and its energy includes rev-vdW-DF2's change with spin, of -0.00 eV.", "rev-vdW-DF2": -1.6, "r²SCAN+rVV10": -1.57, "optB88-vdW": -1.65, "RPBE": -1.37}], "agreement": {"margin": 0.05, "all methods but RPBE": {"on_each_member's_sign": {"agree": 2, "disagree": 0}, "on_each_pair's_order": {"agree": 1, "disagree": 0}}, "all methods": {"on_each_member's_sign": {"agree": 2, "disagree": 0}, "on_each_pair's_order": {"agree": 1, "disagree": 0}}, "r²SCAN+rVV10 against rev-vdW-DF2": {"on_each_member's_sign": {"agree": 2, "disagree": 0}, "on_each_pair's_order": {"agree": 1, "disagree": 0}, "mean_difference": -0.075, "mean_absolute_difference_as_percent_of_the_mean_size": 5.0, "mean_absolute_difference_in_changes_between_members_as_percent_of_their_mean_size": 20.6}, "optB88-vdW against rev-vdW-DF2": {"on_each_member's_sign": {"agree": 2, "disagree": 0}, "on_each_pair's_order": {"agree": 1, "disagree": 0}, "mean_difference": -0.05, "mean_absolute_difference_as_percent_of_the_mean_size": 2.4, "mean_absolute_difference_in_changes_between_members_as_percent_of_their_mean_size": 0.0}, "RPBE against rev-vdW-DF2": {"on_each_member's_sign": {"agree": 2, "disagree": 0}, "on_each_pair's_order": {"agree": 1, "disagree": 0}, "mean_difference": 0.205, "mean_absolute_difference_as_percent_of_the_mean_size": 9.7, "mean_absolute_difference_in_changes_between_members_as_percent_of_their_mean_size": 4.9}}}, {"quantity": "the barrier, as the rise from the reactants to the highest of them, the top and the products, in eV", "methods_and_checks": ["Plane-wave PAW DFT. rev-vdW-DF2 made the structures and vibrations, from starts that learned potentials proposed, and r²SCAN+rVV10, optB88-vdW and RPBE are single points on those structures. optB88-vdW is close kin to rev-vdW-DF2, so their agreement shows little, and RPBE has no dispersion, so it binds large fragments too weakly. A star marks what is adsorbed. Each fragment is alone in its cell on a clean face, where a film that grows is crowded and rough. Energies are electronic, with no zero-point energy unless they say so. Against 15 barriers of small molecules on Ru, Rh, Ir and NiAl, derived from measurements (three are those of functionals that match molecular beams, one of them RPBE), the mean absolute error was 0.41 eV (46% of the mean size) in rev-vdW-DF2, 0.50 (55%) in r²SCAN+rVV10, 0.35 (39%) in optB88-vdW and 0.16 (18%) in RPBE. On average rev-vdW-DF2 put the 7 from the gas 0.56 eV (77%) too low, the 5 splittings on the surface 0.29 eV (31%) too low and the 3 recombinations 0.28 eV (22%) too high. In rev-vdW-DF2, 29 differences between them of over 0.2 eV (0.87 on average) were 58% off, and 86% had the right sign. So rev-vdW-DF2 missed our pass mark (0.2 eV and 25%, with differences under 50% off and 85% right in sign). RPBE met it. Trends between faces are barely tested. No measured case had a halogen, a precursor or a large ligand, or was on Mo or a silicide. In all 26 whole reactions that were checked against tabulated enthalpies (of metal halides, carbonyls and RuO₄), all four methods put the way from the gaseous precursor to the film too far uphill, by a mean 1.6 to 1.9 eV a molecule (47% to 57% of the mean size). Their spread doesn't show this error, and how it's shared among the steps is unknown."], "members": [{"member": "RuAl(100)", "note": "The minimum just before the top, with the reactants side by side, lies 0.22 eV below them apart, so the barrier from there is that much higher.", "rev-vdW-DF2": 0.33, "r²SCAN+rVV10": 0.38, "optB88-vdW": 0.3, "RPBE": 0.38}, {"member": "RuAl(110)", "note": "In DFT a rough band between a minimum of the reactants and one of the products showed no saddle above both, so the top is the highest minimum on it. Further bonds part past its top. RuF4* has a moment, but r²SCAN+rVV10 would make the whole slab a magnet. So that method ran without spin, and its energy includes rev-vdW-DF2's change with spin, of -0.00 eV. The minimum just before the top, with the reactants side by side, lies 0.33 eV below them apart, so the barrier from there is that much higher.", "rev-vdW-DF2": 0.0, "r²SCAN+rVV10": 0.0, "optB88-vdW": 0.0, "RPBE": 0.0}], "agreement": {"margin": 0.05, "all methods but RPBE": {"on_each_member's_sign": {"agree": 1, "disagree": 0, "too_close_to_tell": 1}, "on_each_pair's_order": {"agree": 1, "disagree": 0}}, "all methods": {"on_each_member's_sign": {"agree": 1, "disagree": 0, "too_close_to_tell": 1}, "on_each_pair's_order": {"agree": 1, "disagree": 0}}, "r²SCAN+rVV10 against rev-vdW-DF2": {"on_each_member's_sign": {"agree": 1, "disagree": 0, "too_close_to_tell": 1}, "on_each_pair's_order": {"agree": 1, "disagree": 0}, "mean_difference": 0.025, "mean_absolute_difference_as_percent_of_the_mean_size": 15.2, "mean_absolute_difference_in_changes_between_members_as_percent_of_their_mean_size": 15.2}, "optB88-vdW against rev-vdW-DF2": {"on_each_member's_sign": {"agree": 1, "disagree": 0, "too_close_to_tell": 1}, "on_each_pair's_order": {"agree": 1, "disagree": 0}, "mean_difference": -0.015, "mean_absolute_difference_as_percent_of_the_mean_size": 9.1, "mean_absolute_difference_in_changes_between_members_as_percent_of_their_mean_size": 9.1}, "RPBE against rev-vdW-DF2": {"on_each_member's_sign": {"agree": 1, "disagree": 0, "too_close_to_tell": 1}, "on_each_pair's_order": {"agree": 1, "disagree": 0}, "mean_difference": 0.025, "mean_absolute_difference_as_percent_of_the_mean_size": 15.2, "mean_absolute_difference_in_changes_between_members_as_percent_of_their_mean_size": 15.2}}}]}